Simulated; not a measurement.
{"formula": "FeAl2O4", "space_group": "P1", "property": "refractive index and optical absorption", "method": {"name": "r²SCAN+U by independent particles, moved to HSE06's gap, without excitons, local fields, phonons or spin–orbit coupling", "program": "dft", "known_error": "We have no test on magnets, and in our tests on 54 other crystals with direct gaps over 1.2 eV, it missed the refractive index measured below the gap by 3% on average."}, "notes": ["In a magnet one shift for all transitions is crude, and those within an ion's own shell, which colour many such crystals, are missing.", "The onsets share the error of HSE06's gap. In our tests on 44 magnetic insulators of 3d metals, HSE06 missed the measured gap, mostly an edge of absorption, by 0.7 eV on average, and was usually too wide.", "Coordinates of k are in the reciprocal axes of the conventional cell.", "The remaining notes are on the crystal's structure and ground state.", "In our tests on oxides, the gap in r²SCAN with a U missed measured ones by 0.5 eV on average, and was about as often too wide as too narrow.", "r²SCAN+U can choose the wrong magnetic order, or give one to a crystal that really has none.", "With a U, an order of the d orbitals can distort a crystal far more than it really does."], "caution": "The crystal's structure or ground state is in some doubt; see the notes after the results.", "structure": {"cell": {"a": 5.738, "b": 5.761, "c": 14.173, "alpha": 89.38, "beta": 89.8, "gamma": 60.26}, "sites": [["Fe", "1a", 0, 0, 0], ["Fe", "1a", 0.001, 0.9976, 0.7512], ["Fe", "1a", 0.3277, 0.339, 0.0809], ["Fe", "1a", 0.6615, 0.6647, 0.4165], ["Fe", "1a", 0.6655, 0.6631, 0.6617], ["Fe", "1a", 0.9966, 0.0022, 0.3777], ["Al", "1a", 0.0015, 0.4973, 0.8738], ["Al", "1a", 0.1607, 0.1625, 0.5442], ["Al", "1a", 0.1613, 0.6684, 0.5428], ["Al", "1a", 0.3279, 0.3374, 0.3297], ["Al", "1a", 0.332, 0.8359, 0.2053], ["Al", "1a", 0.3328, 0.331, 0.7081], ["Al", "1a", 0.5014, 0.497, 0.8732], ["Al", "1a", 0.5019, 0.9967, 0.8728], ["Al", "1a", 0.6643, 0.6685, 0.0388], ["Al", "1a", 0.6662, 0.1633, 0.5433], ["Al", "1a", 0.824, 0.3433, 0.2064], ["Al", "1a", 0.8253, 0.8378, 0.2057], ["O", "1a", 0.0441, 0.4732, 0.6199], ["O", "1a", 0.1585, 0.1678, 0.2818], ["O", "1a", 0.1603, 0.6715, 0.2791], ["O", "1a", 0.1863, 0.1861, 0.7975], ["O", "1a", 0.1896, 0.6209, 0.7959], ["O", "1a", 0.3075, 0.8459, 0.4761], ["O", "1a", 0.3288, 0.3356, 0.459], ["O", "1a", 0.3357, 0.3273, 0.9419], ["O", "1a", 0.3736, 0.8088, 0.9509], ["O", "1a", 0.472, 0.0455, 0.6199], ["O", "1a", 0.4734, 0.4744, 0.619], ["O", "1a", 0.5148, 0.5281, 0.1276], ["O", "1a", 0.5172, 0.9604, 0.1256], ["O", "1a", 0.6256, 0.1872, 0.7968], ["O", "1a", 0.6608, 0.17, 0.2791], ["O", "1a", 0.661, 0.6721, 0.275], ["O", "1a", 0.6695, 0.6641, 0.8053], ["O", "1a", 0.8123, 0.3735, 0.9535], ["O", "1a", 0.8163, 0.8095, 0.9513], ["O", "1a", 0.8419, 0.31, 0.476], ["O", "1a", 0.843, 0.8488, 0.4715], ["O", "1a", 0.952, 0.5278, 0.1279], ["O", "1a", 0.9939, 0.0089, 0.1439], ["O", "1a", 0.9957, 0.9927, 0.6133]], "relaxed_in": "r²SCAN+U (U = 2.5 eV on Fe)", "starting_structure": "a calculated one from the Materials Project"}, "values": {"refractive_index_at_long_wavelengths": 1.79, "electronic_permittivity": 3.21, "refractive_index_at_589_nm": 1.82, "birefringence_at_long_wavelengths": 0.008, "birefringence_at_589_nm": 0.009, "abbe_number": 48, "onset_of_direct_absorption_at_1_per_μm_eV": 4.0, "onset_above_band_gap_eV": 0.97, "onset_of_direct_absorption_at_10_per_μm_eV": 6.36, "direct_absorption_at_589_nm_per_μm": 0, "efficiency_of_an_ideal_solar_cell_0.5_μm_thick_by_direct_absorption_percent": 0.3}, "measured": ["Measured on FeAl2O4 (hercynite, Fd-3m): refractive index 1.8 (at 589 nm, approximate value).", "Measured on FeAl2O4 (hercynite, Fd-3m): refractive index 1.835 (at 589 nm).", "Measured on FeAl2O4 (spinel, Fd-3m): refractive index 1.83 (at 589 nm)."], "ground_state": {"method": "r²SCAN+U", "program": "dft", "energy_above_hull_meV_per_atom": 14, "magnetic_order": "ferrimagnetic"}, "notes_on_the_results": {"notes": ["Every transition is moved up by 0.65 eV, which makes the least direct gap 3.23 eV, as in HSE06. The band gap in HSE06 is 3.03 eV, and without a phonon or the flip of a spin nothing is absorbed between the two.", "The transition across r²SCAN+U's least direct gap, at the zone-boundary point k = (0.5, 0.5, 0.5), is forbidden or nearly so: its Kane energy 2|p|²/m is under 0.01 eV. No transition at that point up to 3.0 eV higher has a mean Kane energy of 1 eV.", "Direct absorption that is under 1 per μm, but can still matter in a thick piece, begins at the least direct gap of 3.23 eV.", "Some polarisation reaches 1 per μm at 3.82 eV, and at 4.20 eV all of them do, a spread of 0.37 eV. The first polarisation lies at 16° from b and the last at 41° from c, 65° apart. In between, the strongest absorption falls back to 1.0 per μm, at 4.05 eV.", "Up to 10 eV, the mean ε₂, smoothed by 0.1 eV, has a peak of 0.19 at 4.3 eV.", "Sunlight (AM1.5G) offers 1.7 mA/cm² above the band gap of 3.03 eV, of which a film 500 nm thick on a mirror, with no reflection at its front, absorbs 0.1 by direct transitions. With only the radiative loss of a perfect absorber with that gap, a film's efficiency would be 0.3%.", "The remaining notes are on the crystal's structure and ground state.", "The crystal's structure is within 0.1 Å of space group Cm.", "The crystal's relaxation began in space group P3m1 with 42 atoms in the primitive cell, and didn't keep that symmetry.", "The crystal lies 14 meV per atom above another structure of this formula, one from the Materials Project in space group I4_1/amd.", "The lowest calculated mixture of competing phases rests on the fitted energy of Fe, with which that metal's compounds are usually off by 0.1 eV for each of its atoms, and seldom by over 0.3. Alloys and other metal-rich compounds of Fe are left out in r²SCAN+U, and one of them might lower the mixture.", "Its opposed Fe moments are equal, as in an antiferromagnet, and it counts as ferrimagnetic only because no symmetry relates their sites."]}, "run_times": {"this_property": ["HSE06 single point with band energies (42 atoms, 24 k-points, bands at 5 k-points, spin-polarised): 3.6 min on 16 vCPUs (AMD EPYC).", "r²SCAN+U single point with independent-particle optics (42 atoms, 112 k-points, 268 bands, k·p interpolation between the k-points, spin-polarised): 4.3 min on 16 vCPUs (AMD EPYC).", "r²SCAN+U single point with independent-particle optics (42 atoms, 112 k-points, 1 k-point for the optics, 89 empty bands, spin-polarised): 17 min on 16 vCPUs (Intel Xeon).", "Together these used 6.5 vCPU-hours."]}}